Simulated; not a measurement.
{"formula": "Y4ZnGa3", "space_group": "Imm2", "property": "Bader charges", "method": {"name": "r²SCAN, with Bader's analysis of the density", "program": "our DFT code", "known_error": "In our tests on over 100 crystals, our DFT code's and VASP's mean charges of an element differed by 0.01 e in the median, and by about 0.3 e at most, in perchlorates, where our DFT code's match a calculation with all the electrons."}, "notes": ["Sites are numbered by element in the order of the structure's list, and are given only where an element's atoms differ by 0.05 e or more.", "A Bader charge is not an oxidation state: in a salt it's usually smaller, and in an alloy it also counts how the atoms share the space.", "Our own script averages the atoms' charges, and gives any maximum of the density on a bond between two like atoms of a non-metal or metalloid to those atoms.", "Electrons between the atoms, as in an electride, count as an atom's unless the density has a maximum there."], "caution": "The crystal's structure or ground state is in some doubt; see the notes after the results.", "values": {"mean_charges_e": {"Y": 1.56, "Zn": -1.43, "Ga": -1.6}, "charges_of_unlike_sites_e": {"Ga1": -1.57, "Ga2": -1.57, "Ga3": -1.67}, "mean_basin_volumes_Å3": {"Y": 18.2, "Zn": 28.5, "Ga": 29.8}}, "structure": {"cell": {"a": 4.039, "b": 4.308, "c": 21.902}, "sites": [["Y", "2a", 0, 0, 0], ["Y", "2a", 0, 0, 0.392], ["Y", "2b", 0, 0.5, 0.1441], ["Y", "2b", 0, 0.5, 0.7531], ["Zn", "2a", 0, 0, 0.5365], ["Ga", "2a", 0, 0, 0.8585], ["Ga", "2b", 0, 0.5, 0.2855], ["Ga", "2b", 0, 0.5, 0.6099]], "relaxed_in": "r²SCAN", "starting_structure": "a calculated one from the Materials Project"}, "ground_state": {"method": "r²SCAN", "program": "our DFT code", "energy_above_hull_meV_per_atom": 14, "magnetic_order": "ferromagnetic"}, "notes_on_the_results": {"notes": ["The remaining notes are on the crystal's structure and ground state.", "DFT often gives a metal weak moments that the real one lacks, so this one's may not be real."]}, "run_times": {"this_property": ["Our DFT code, r²SCAN single point with Bader charges (8 atoms, 480 k-points, spin-polarised): 39 s on 16 vCPUs (AMD EPYC)."]}}